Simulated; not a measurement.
{"formula": "Y4PtTe3", "space_group": "Cmmm", "property": "orbital make-up of the electronic states", "method": {"name": "r²SCAN+rVV10, with Löwdin's projections of the states", "program": "our DFT code", "known_error": "In our tests on 61 crystals, our DFT code and VASP agreed within 0.05 eV on a centre and 1 point on a share nine times in ten, but another choice of orbitals often changes a share by 10 to 60% of itself, and typically moves a centre by 0.1 eV, or by 0.3 for an early metal's d and 0.7 for a metal's p."}, "notes": ["Our DFT code projects the states on free atoms' orbitals, made orthogonal by Löwdin's method, and our own script averages over energy, so counts and shares are approximate.", "A shell's centre is the mean energy of the middle 80% of its filled states, over all its element's atoms, and its marks are the means around their 10% and 90% points. Its count includes its share of the bonds, so a formally empty shell has one too.", "Energies are from the Fermi level, and states are counted down to −12 eV, or −17 for Y 4d, Te 5s and Te 5p. A shell may have gaps between its marks, so its centre is a mean and needn't be a level. Weight in a distant band can pull a mark far out, and the centre too.", "Densities of states are of both spins, and are converged to about 5%, except beside narrow peaks and in dips. Those at the Fermi level are averaged over about 0.1 eV, so beside a steep edge they take in its tail.", "The rest of the states lies in shells that aren't named, such as most elements' outer s, or in no orbital, as between the atoms. Most metals' empty p shells aren't projected on, so their neighbours' counts and shares take in part of that weight.", "The d shell of Y is wide enough to take in part of the neighbours' states, so its weight in the filled states and at the Fermi level can be too high.", "These states are calculated without spin–orbit coupling, which would split Pt 5d and Te 5p."], "structure": {"cell": {"a": 8.827, "b": 12.256, "c": 4.183}, "sites": [["Y", "4g", 0.2867, 0, 0], ["Y", "4j", 0, 0.2657, 0.5], ["Pt", "2c", 0.5, 0, 0.5], ["Te", "2d", 0, 0, 0.5], ["Te", "4e", 0.25, 0.25, 0]], "relaxed_in": "r²SCAN+rVV10", "starting_structure": "a calculated one from the Alexandria database"}, "values": {"filled_shells": {"Y 4d": {"electrons_per_atom": 2.1, "centre_eV": -2.89, "lower_mark_eV": null, "upper_mark_eV": -0.3}, "Pt 5d": {"electrons_per_atom": 8.9, "centre_eV": -3.65, "lower_mark_eV": -4.2, "upper_mark_eV": -3.1}, "Te 5s": {"electrons_per_atom": 1.6, "centre_eV": -12.37, "lower_mark_eV": -12.9, "upper_mark_eV": -11.5}, "Te 5p": {"electrons_per_atom": 4.6, "centre_eV": -3.99, "lower_mark_eV": -5.3, "upper_mark_eV": -2.7}}, "states_at_the_fermi_level_per_eV_per_atom": 0.53, "mean_states_per_eV_per_atom_in_ranges_from_the_fermi_level": {"−1.5 to 0 eV": 0.33, "−0.3 to 0 eV": 0.54, "0 to 0.3 eV": 0.68, "0 to 1.5 eV": 0.51}, "shares_at_the_fermi_level_percent": {"Y 4d": 76, "Te 5p": 6, "Pt 5d": 2, "the rest": 16}, "states_at_the_fermi_level_per_eV_per_atom_of_its_element": {"Y 4d": 0.81, "Pt 5d": 0.088, "Te 5s": 0.004, "Te 5p": 0.089}}, "ground_state": {"method": "r²SCAN+rVV10", "program": "our DFT code", "energy_above_hull_meV_per_atom": 46, "magnetic_order": "none"}, "notes_on_the_results": {"notes": ["Part of Y 4d lies far down, among the s bands, which pull its lower mark down to −7.4 eV, so that isn't given as a value.", "Within 1.5 eV of the Fermi level the density of states, per eV and atom and averaged over about 0.1 eV, is highest (0.81) at −0.40 eV. It stays above half of that from −0.68 to +0.33 eV. Unaveraged, it is under 0.002, as in a gap or a very light band, from about −1.93 to −1.28 eV."]}, "run_times": {"this_property": ["Our DFT code, r²SCAN+rVV10 single point with density of states (8 atoms, 225 k-points, 1,296-point k-mesh for the density of states): 42 s on 16 vCPUs (Intel Xeon)."]}}